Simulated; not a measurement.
{"material": "Pm-3m LiTl(110) on Pnma PdSi(111)", "family": "joints between two conductors", "design": {"substrate": "PdSi", "film": "LiTl", "fit": 1}, "method": "One abrupt interface between two stoichiometric slabs in vacuum, at 0 K, with the film strained to the substrate. Indices are on the axes of each space group's standard setting. Each crystal was relaxed beforehand in r²SCAN+rVV10 in VASP. The learned potential PET-MAD ranked its faces and endings, and with D3 chose the arrangement, and but for magnetic metals and some other magnets set the film's thinning and inner displacements and each slab's far face, which DFT holds as they are. r²SCAN+rVV10 in our DFT code (PAW, 480 eV, dipole correction) relaxed up to 6 Å on each side of the interface, and the same atoms of each slab alone, for up to three pairs of endings. The values are those of the pair with the highest work of separation less the cost of its two cuts, which is the potential's less what the bare slabs gain in DFT.", "check_against_measurements": {"summary": "The works were compared with published values for 30 pairs. The 6 pairs of solid elements, whose values rest on estimated surface energies, were 0.27 J/m² off (root mean square), but the 24 of a metal on a carbide, nitride or boride, mostly measured as liquid drops and then raised by 28% (the median by which the solid metals' calculated surface energies exceed their liquids' measured surface tensions), were 1.3 J/m² too high on average, and their differences hardly beat predicting none (1.15 against 1.26 J/m²). The work functions of 41 faces, nearly all of elements, were 0.31 eV off, and 0.11 eV too low on average. Works between other compounds, and the distance, are unchecked. About a fifth of the library was added after this comparison: most of its magnets, ordered alloys and semimetals, every crystal of over 24 atoms, and those with Pr, Nd or a noble gas.", "properties": {"work of separation": {"bar": "missed, with an error in a change of 1.18 J/m², against a bar of 0.45 and 1.44 for predicting no change", "least_change_taken_as_resolved": "1.45 J/m²"}, "contact potential": {"bar": "missed, with an error in a change of 0.41 eV, against a bar of 0.30 and 0.82 for predicting no change", "least_change_taken_as_resolved": "0.45 eV"}}}, "warnings": ["Nothing tests how far the two crystals would react in time, or whether this interface could be grown. Other faces, endings or oxygen contents can give very different values."], "substrate": {"formula": "PdSi", "space_group": "Pnma", "lattice_lengths_A": [5.599, 3.411, 6.148], "face": "(111)", "cells_in_the_ending": 1, "outer_planes_before_relaxing": "Pd₂, PdSi at 1.2 Å, PdSi₂ at 1.5 Å, Si at 1.8 Å", "on_the_relaxed_bare_face": "each element's outermost atom lies at a depth of 0.0 Å for Pd and 0.7 Å for Si", "bare_work_function_eV": 4.55}, "film": {"formula": "LiTl", "space_group": "Pm-3m", "lattice_lengths_A": [3.43, 3.43, 3.43], "face": "(110)", "cells_in_the_ending": 1, "outer_planes_before_relaxing": "LiTl, LiTl at 2.4 Å", "on_the_relaxed_bare_face": "each element's outermost atom lies at a depth of 0.0 Å for Li and 0.1 Å for Tl", "note": "The lattice lengths are the unstrained crystal's, and the bare levels the strained film's.", "bare_work_function_eV": 3.74}, "fit": "8 cells of LiTl(110) on 3 of PdSi(111), with [1-12] along [10-1], in 133.8 Å² and 200 atoms; the film is strained by +1.8% and −1.2% in the plane and +0.3% along its normal", "values": {"work_of_separation_J_per_m2": 1.8, "shortest_distance_across_A": 2.49, "contact_potential_eV": -0.81}, "standard_errors": {}, "definitions": {"work_of_separation_J_per_m2": "The energy to part the interface into two relaxed slabs, with the film still strained.", "shortest_distance_across_A": "The shortest distance between an atom of the substrate and one of the film.", "contact_potential_eV": "The film's work function less the substrate's, on the bare faces that join."}, "search": ["the learned potential PET-MAD, with D3's dispersion, relaxed 30 placings of 3 pairs of endings, and has a work of separation of 1.87 J/m² for this one", "PdSi ends, before relaxing and in one cell of its face, in Pd₂, PdSi at 1.2 Å, PdSi₂ at 1.5 Å, Si at 1.8 Å", "LiTl ends, before relaxing and in one cell of its face, in LiTl, LiTl at 2.4 Å"], "other_endings": ["in the same DFT with PdSi ending in Pd, PdSi at 0.9 Å, PdSi₂ at 1.2 Å, Si at 1.6 Å (the cut goes through a plane of Pd₂, and leaves it partly filled, with Pd), which ranks 0.10 J/m² behind: contact potential −1.14 eV and work of separation 1.63 J/m², with a bare work function of 4.88 eV for PdSi and Li–Pd nearest across (its joined cell's furthest atom, of Li, moved 0.95 Å)", "in the same DFT with PdSi ending in PdSi, PdSi₂ at 0.4 Å, Si at 0.8 Å, Pd₂ at 1.7 Å, which ranks 0.23 J/m² behind: contact potential −1.10 eV and work of separation 1.56 J/m², with a bare work function of 4.84 eV for PdSi and Li–Si nearest across (its joined cell's furthest atom, of Li, moved 0.83 Å)"], "bonding": "shortest distance across 2.49 Å (Li–Pd, the film's atom first); contacts within 1.17 times their covalent radii and 0.7 Å of both atoms' shortest: Li–Pd 9.0 per nm² at 2.49–3.12 Å, Li–Si 1.5 per nm² at 2.61–2.78 Å, Tl–Pd 10.5 per nm² at 2.65–3.15 Å, Tl–Si 0.7 per nm² at 2.95 Å", "structure": {"cell_A": [[4.782, 6.803, 0.0], [-14.888, 6.803, 0.0], [0.0, 0.0, 38.4]], "symbols": "Si Pd Si Si Pd Si Pd Pd Si Pd Si Si Pd Si Pd Pd Si Pd Si Si Pd Si Pd Pd Si Pd Si Si Pd Si Pd Pd Si Pd Si Si Pd Si Pd Pd Si Pd Si Si Pd Si Pd Pd Si Pd Si Si Pd Si Pd Pd Si Pd Si Si Pd Si Pd Pd Si Pd Si Si Pd Si Pd Pd Si Pd Si Si Pd Si Pd Pd Si Pd Si Si Pd Si Pd Pd Si Pd Si Si Pd Si Pd Pd Si Pd Si Si Pd Si Pd Pd Si Pd Si Si Pd Si Pd Pd Si Pd Si Si Pd Si Pd Pd Li Tl Li Tl Li Tl Li Tl Li Tl Li Tl Li Tl Li Tl Li Tl Li Tl Li Tl Li Tl Li Tl Li Tl Li Tl Li Tl Li Tl Li Tl Li Tl Li Tl Li Tl Li Tl Li Tl Li Tl Li Tl Li Tl Li Tl Li Tl Li Tl Li Tl Li Tl Li Tl Li Tl Li Tl Li Tl Li Tl Li Tl Li Tl Li Tl Li Tl", "substrate_atoms": 120, "positions_from_the_learned_potential_A": [[-4.2, 9.14, 7.51], [-2.53, 7.37, 7.74], [-13.3, 6.33, 7.72], [-10.91, 5.69, 7.71], [-8.38, 4.61, 8.0], [-8.35, 9.75, 8.11], [-6.05, 10.27, 8.81], [-5.09, 7.6, 9.29], [-2.66, 8.07, 9.99], [-9.26, 13.09, 10.22], [-11.61, 5.38, 10.25], [-9.09, 4.44, 10.33], [-8.4, 10.36, 10.6], [-6.69, 8.63, 10.71], [-4.26, 9.11, 11.55], [-9.92, 6.38, 11.78], [-7.5, 6.84, 12.58], [-7.52, 11.92, 12.79], [-5.11, 11.03, 12.95], [-9.09, 10.06, 12.97], [-6.67, 9.17, 13.12], [-4.93, 7.44, 13.34], [-2.51, 7.89, 14.13], [-8.15, 5.17, 14.4], [-12.27, 5.64, 15.18], [-5.75, 10.7, 15.41], [-3.35, 9.8, 15.54], [-7.33, 8.85, 15.59], [-4.9, 7.95, 15.74], [-9.74, 6.21, 15.95], [-13.87, 6.66, 16.73], [-8.19, 10.78, 16.91], [-5.76, 11.3, 17.84], [-3.99, 9.59, 17.98], [-8.24, 8.61, 18.06], [-5.59, 7.76, 18.22], [-9.77, 6.81, 18.31], [-8.01, 5.08, 18.55], [-7.53, 12.33, 19.18], [-6.56, 9.62, 19.35], [-10.76, 9.14, 7.51], [-9.09, 7.37, 7.74], [-0.19, 6.33, 7.72], [2.2, 5.69, 7.71], [-10.16, 11.42, 8.0], [-0.02, 2.95, 8.11], [2.28, 3.47, 8.81], [-11.64, 7.6, 9.29], [-9.22, 8.07, 9.99], [-0.93, 6.29, 10.22], [1.5, 5.38, 10.25], [-10.86, 11.25, 10.33], [-0.07, 3.56, 10.6], [-13.24, 8.63, 10.71], [-10.81, 9.11, 11.55], [3.19, 6.38, 11.78], [-14.05, 6.84, 12.58], [0.81, 5.12, 12.79], [-11.66, 11.03, 12.95], [-0.76, 3.26, 12.97], [1.66, 2.36, 13.12], [-11.48, 7.44, 13.34], [-9.06, 7.89, 14.13], [-9.93, 11.98, 14.4], [0.85, 5.64, 15.2], [2.58, 3.88, 15.41], [-9.9, 9.8, 15.49], [0.98, 2.04, 15.61], [-11.48, 7.94, 15.71], [3.38, 6.22, 15.96], [-0.73, 6.68, 16.76], [0.15, 3.97, 16.96], [2.61, 4.48, 17.83], [-10.56, 9.55, 17.86], [0.14, 1.8, 18.13], [-12.14, 7.69, 18.22], [3.38, 6.81, 18.31], [-9.8, 11.8, 18.57], [0.92, 5.58, 19.13], [1.88, 2.77, 19.36], [-2.43, 2.33, 7.51], [-0.76, 0.56, 7.74], [-6.74, 6.33, 7.72], [-4.35, 5.69, 7.71], [-1.82, 4.61, 8.0], [-1.79, 9.75, 8.11], [-4.28, 3.47, 8.81], [1.47, 7.6, 9.29], [-0.88, 1.26, 9.99], [-7.49, 6.29, 10.22], [-5.06, 5.38, 10.25], [-2.53, 4.44, 10.33], [-6.63, 3.56, 10.6], [-0.13, 8.63, 10.71], [-2.48, 2.3, 11.55], [-3.36, 6.38, 11.78], [-0.94, 6.84, 12.58], [-5.75, 5.12, 12.79], [-3.33, 4.23, 12.95], [-2.54, 10.06, 12.97], [-4.9, 2.36, 13.12], [1.63, 7.44, 13.34], [-0.73, 1.09, 14.13], [-1.58, 5.17, 14.42], [-5.7, 5.64, 15.18], [-3.97, 3.89, 15.41], [-1.57, 3.0, 15.57], [-0.77, 8.83, 15.6], [1.65, 7.95, 15.76], [-3.16, 6.22, 15.94], [-7.31, 6.68, 16.7], [-6.41, 3.97, 16.91], [-3.93, 4.55, 17.82], [-2.22, 2.78, 17.99], [-1.64, 8.61, 18.1], [0.93, 7.79, 18.34], [-3.21, 6.84, 18.28], [-1.39, 5.07, 18.72], [-5.74, 5.61, 19.09], [-4.8, 2.96, 19.35], [0.04, 1.99, 30.89], [2.46, 3.69, 30.78], [-12.38, 8.8, 28.33], [0.02, 3.7, 28.51], [0.06, 2.0, 26.02], [2.48, 3.7, 26.02], [-12.36, 8.78, 23.73], [0.01, 3.59, 23.66], [-0.1, 2.1, 20.95], [2.57, 4.0, 21.6], [-4.95, 5.39, 30.89], [-2.52, 7.09, 30.78], [-2.47, 5.4, 28.33], [-4.96, 7.1, 28.51], [-4.93, 5.4, 26.02], [-2.5, 7.1, 26.02], [-2.48, 5.31, 23.57], [-4.92, 7.1, 23.59], [-4.91, 5.25, 21.41], [-2.47, 6.87, 21.03], [-0.03, 5.39, 30.89], [2.39, 7.09, 30.78], [2.44, 5.4, 28.33], [-0.05, 7.1, 28.51], [-0.01, 5.4, 26.02], [2.41, 7.1, 26.02], [2.41, 5.53, 23.79], [-0.1, 7.0, 23.72], [-0.16, 5.19, 21.37], [2.41, 7.12, 21.07], [-9.93, 8.8, 30.89], [-7.51, 10.49, 30.78], [-7.46, 8.8, 28.33], [-9.95, 10.5, 28.51], [-9.91, 8.8, 26.02], [-7.49, 10.5, 26.02], [-7.39, 8.7, 23.58], [-9.91, 10.44, 23.62], [-9.96, 9.01, 20.38], [-7.61, 10.71, 21.57], [-5.01, 8.8, 30.89], [-7.37, 3.69, 30.78], [-2.54, 8.8, 28.33], [-5.03, 10.5, 28.51], [-5.0, 8.8, 26.02], [-7.35, 3.7, 26.02], [-2.54, 8.78, 23.47], [-5.0, 10.51, 23.44], [-4.81, 8.49, 20.86], [-7.22, 3.48, 20.86], [-0.1, 8.8, 30.89], [-2.46, 3.69, 30.78], [-2.41, 2.0, 28.33], [-4.9, 3.7, 28.51], [-0.08, 8.8, 26.02], [-2.44, 3.7, 26.02], [-2.43, 1.95, 23.54], [-4.91, 3.63, 23.69], [-0.08, 8.44, 21.43], [-2.6, 3.57, 21.04], [-10.0, 12.2, 30.89], [-12.36, 7.09, 30.78], [-7.53, 12.2, 28.33], [0.09, 0.29, 28.51], [-9.98, 12.2, 26.02], [-12.34, 7.1, 26.02], [-7.55, 12.33, 23.76], [0.08, 0.3, 23.58], [-9.9, 12.45, 21.08], [-12.4, 7.39, 21.29], [-9.86, 5.39, 30.89], [-7.44, 7.09, 30.78], [-7.39, 5.4, 28.33], [-9.88, 7.1, 28.51], [-9.85, 5.4, 26.02], [-7.42, 7.1, 26.02], [-7.37, 5.41, 23.51], [-9.86, 7.09, 23.3], [-9.89, 5.19, 20.6], [-7.51, 7.16, 20.89]], "relaxed_positions_A": [[-4.2, 9.14, 7.51], [-2.53, 7.37, 7.74], [-13.3, 6.33, 7.72], [-10.91, 5.69, 7.71], [-8.38, 4.61, 8.0], [-8.35, 9.75, 8.11], [-6.05, 10.27, 8.81], [-5.09, 7.6, 9.29], [-2.66, 8.07, 9.99], [-9.26, 13.09, 10.22], [-11.61, 5.38, 10.25], [-9.09, 4.44, 10.33], [-8.4, 10.36, 10.6], [-6.69, 8.63, 10.71], [-4.26, 9.11, 11.55], [-9.92, 6.38, 11.78], [-7.5, 6.84, 12.58], [-7.52, 11.92, 12.79], [-5.11, 11.03, 12.95], [-9.09, 10.06, 12.97], [-6.67, 9.17, 13.12], [-4.93, 7.44, 13.34], [-2.51, 7.89, 14.13], [-8.14, 5.16, 14.38], [-12.29, 5.61, 15.21], [-5.74, 10.7, 15.42], [-3.34, 9.81, 15.58], [-7.3, 8.83, 15.59], [-4.87, 7.93, 15.77], [-9.69, 6.21, 15.96], [-13.85, 6.65, 16.77], [-8.17, 10.74, 16.95], [-5.75, 11.29, 17.87], [-3.95, 9.58, 18.05], [-8.22, 8.58, 18.11], [-5.55, 7.74, 18.26], [-9.76, 6.79, 18.32], [-7.98, 5.08, 18.59], [-7.5, 12.31, 19.22], [-6.53, 9.59, 19.36], [-10.76, 9.14, 7.51], [-9.09, 7.37, 7.74], [-0.19, 6.33, 7.72], [2.2, 5.69, 7.71], [-10.16, 11.42, 8.0], [-0.02, 2.95, 8.11], [2.28, 3.47, 8.81], [-11.64, 7.6, 9.29], [-9.22, 8.07, 9.99], [-0.93, 6.29, 10.22], [1.5, 5.38, 10.25], [-10.86, 11.25, 10.33], [-0.07, 3.56, 10.6], [-13.24, 8.63, 10.71], [-10.81, 9.11, 11.55], [3.19, 6.38, 11.78], [-14.05, 6.84, 12.58], [0.81, 5.12, 12.79], [-11.66, 11.03, 12.95], [-0.76, 3.26, 12.97], [1.66, 2.36, 13.12], [-11.48, 7.44, 13.34], [-9.06, 7.89, 14.13], [-9.92, 11.97, 14.39], [0.84, 5.62, 15.22], [2.58, 3.88, 15.42], [-9.9, 9.79, 15.53], [1.01, 2.02, 15.62], [-11.46, 7.91, 15.74], [3.42, 6.21, 15.96], [-0.72, 6.67, 16.78], [0.17, 3.94, 17.0], [2.62, 4.46, 17.86], [-10.53, 9.54, 17.9], [0.15, 1.79, 18.21], [-12.09, 7.66, 18.27], [3.38, 6.8, 18.29], [-9.78, 11.8, 18.63], [0.95, 5.58, 19.16], [1.92, 2.73, 19.39], [-2.43, 2.33, 7.51], [-0.76, 0.56, 7.74], [-6.74, 6.33, 7.72], [-4.35, 5.69, 7.71], [-1.82, 4.61, 8.0], [-1.79, 9.75, 8.11], [-4.28, 3.47, 8.81], [1.47, 7.6, 9.29], [-0.88, 1.26, 9.99], [-7.49, 6.29, 10.22], [-5.06, 5.38, 10.25], [-2.53, 4.44, 10.33], [-6.63, 3.56, 10.6], [-0.13, 8.63, 10.71], [-2.48, 2.3, 11.55], [-3.36, 6.38, 11.78], [-0.94, 6.84, 12.58], [-5.75, 5.12, 12.79], [-3.33, 4.23, 12.95], [-2.54, 10.06, 12.97], [-4.9, 2.36, 13.12], [1.63, 7.44, 13.34], [-0.73, 1.09, 14.13], [-1.57, 5.16, 14.4], [-5.71, 5.61, 15.2], [-3.95, 3.89, 15.42], [-1.56, 2.99, 15.6], [-0.74, 8.82, 15.6], [1.68, 7.93, 15.78], [-3.11, 6.22, 15.94], [-7.29, 6.67, 16.73], [-6.38, 3.93, 16.96], [-3.9, 4.55, 17.84], [-2.19, 2.78, 18.02], [-1.62, 8.59, 18.18], [0.96, 7.77, 18.35], [-3.2, 6.83, 18.28], [-1.35, 5.07, 18.74], [-5.71, 5.59, 19.13], [-4.74, 2.93, 19.35], [0.06, 1.97, 30.97], [2.48, 3.67, 30.86], [-12.35, 8.78, 28.41], [0.04, 3.68, 28.59], [0.08, 1.98, 26.1], [2.5, 3.68, 26.1], [-12.31, 8.77, 23.78], [0.06, 3.59, 23.75], [-0.05, 2.09, 21.03], [2.59, 4.01, 21.61], [-4.92, 5.38, 30.97], [-2.5, 7.07, 30.86], [-2.45, 5.38, 28.41], [-4.94, 7.08, 28.59], [-4.91, 5.38, 26.1], [-2.48, 7.08, 26.1], [-2.46, 5.29, 23.59], [-4.92, 7.09, 23.68], [-4.87, 5.23, 21.46], [-2.45, 6.82, 21.05], [-0.01, 5.38, 30.97], [2.42, 7.07, 30.86], [2.47, 5.38, 28.41], [-0.02, 7.08, 28.59], [0.01, 5.38, 26.1], [2.44, 7.08, 26.1], [2.46, 5.51, 23.82], [-0.08, 7.01, 23.8], [-0.15, 5.15, 21.41], [2.47, 7.1, 21.09], [-9.91, 8.78, 30.97], [-7.49, 10.47, 30.86], [-7.44, 8.78, 28.41], [-9.93, 10.48, 28.59], [-9.89, 8.78, 26.1], [-7.47, 10.48, 26.1], [-7.4, 8.67, 23.64], [-9.89, 10.43, 23.65], [-9.92, 8.99, 20.42], [-7.6, 10.68, 21.58], [-4.99, 8.78, 30.97], [-7.35, 3.67, 30.86], [-2.52, 8.78, 28.41], [-5.01, 10.48, 28.59], [-4.97, 8.78, 26.1], [-7.33, 3.68, 26.1], [-2.52, 8.77, 23.48], [-5.02, 10.47, 23.53], [-4.77, 8.44, 20.86], [-7.11, 3.45, 20.89], [-0.07, 8.78, 30.97], [-2.43, 3.67, 30.86], [-2.38, 1.98, 28.41], [-4.87, 3.68, 28.59], [-0.06, 8.78, 26.1], [-2.41, 3.68, 26.1], [-2.4, 1.93, 23.56], [-4.89, 3.62, 23.78], [-0.05, 8.39, 21.45], [-2.59, 3.52, 21.06], [-9.98, 12.18, 30.97], [-12.34, 7.07, 30.86], [-7.5, 12.18, 28.41], [0.11, 0.27, 28.59], [-9.96, 12.18, 26.1], [-12.32, 7.08, 26.1], [-7.53, 12.32, 23.8], [0.13, 0.31, 23.67], [-9.86, 12.47, 21.14], [-12.34, 7.38, 21.33], [-9.84, 5.38, 30.97], [-7.42, 7.07, 30.86], [-7.37, 5.38, 28.41], [-9.86, 7.08, 28.59], [-9.82, 5.38, 26.1], [-7.4, 7.08, 26.1], [-7.36, 5.38, 23.53], [-9.86, 7.08, 23.38], [-9.87, 5.14, 20.62], [-7.5, 7.14, 20.94]], "largest_force_eV_per_A": 0.026}, "run_times": ["structure search with the learned potential PET-MAD and D3 (200 atoms): 252 s on 16 vCPUs (Intel Xeon).", "r²SCAN+rVV10 relaxation of a slab in our DFT code, 7 runs (80 to 200 atoms): 83 to 880 s each on 16 vCPUs (Intel Xeon).", "r²SCAN+rVV10 single point of a slab in our DFT code, 7 runs (80 to 200 atoms): 71 to 611 s each on 16 vCPUs (Intel Xeon)."]}